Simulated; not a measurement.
{"formula": "Ba2Mg3Zn", "space_group": "R-3m", "property": "orbital make-up of the electronic states", "method": {"name": "r²SCAN, with Löwdin's projections of the states", "program": "our DFT code", "known_error": "In our tests on 61 crystals, our DFT code and VASP agreed within 0.05 eV on a centre and 1 point on a share nine times in ten, but another choice of orbitals often changes a share by 10 to 60% of itself, and typically moves a centre by 0.1 eV, or by 0.3 for an early metal's d and 0.7 for a metal's p."}, "notes": ["Our DFT code projects the states on free atoms' orbitals, made orthogonal by Löwdin's method, and our own script averages over energy, so counts and shares are approximate.", "A shell's centre is the mean energy of the middle 80% of its filled states, over all its element's atoms, and its marks are the means around their 10% and 90% points. Its count includes its share of the bonds, so a formally empty shell has one too.", "In our tests against measurement (in arXiv:1505.05245 and arXiv:2007.11150), r²SCAN put the d states of Zn and Cd 1.6 to 3.2 eV too high.", "Energies are from the Fermi level, and states are counted down to −17 eV. A shell may have gaps between its marks, so its centre is a mean and needn't be a level. Weight in a distant band can pull a mark far out, and the centre too.", "Densities of states are of both spins, and are converged to about 5%, except beside narrow peaks and in dips. Those at the Fermi level are averaged over about 0.1 eV, so beside a steep edge they take in its tail.", "The empty d shell of Ba is projected on for the shares, and not for the counts.", "The d shell of Ba is wide enough to take in part of the neighbours' states, so its weight at the Fermi level can be too high.", "These states are calculated without spin–orbit coupling, which would split Ba 5p."], "caution": "Some of these results are doubtful; see the notes after them.", "structure": {"cell": {"a": 6.417, "c": 15.988}, "sites": [["Ba", "6c", 0, 0, 0.3726], ["Mg", "9d", 0.5, 0, 0.5], ["Zn", "3a", 0, 0, 0]], "relaxed_in": "r²SCAN", "starting_structure": "a calculated one from the Alexandria database"}, "values": {"filled_shells": {"Ba 5p": {"electrons_per_atom": 6.0, "centre_eV": -14.1, "lower_mark_eV": -14.4, "upper_mark_eV": -13.8}, "Zn 3d": {"electrons_per_atom": 10.0, "centre_eV": -7.01, "lower_mark_eV": -7.0, "upper_mark_eV": -7.0}}, "states_at_the_fermi_level_per_eV_per_atom": 1.11, "mean_states_per_eV_per_atom_in_ranges_from_the_fermi_level": {"−1.5 to 0 eV": 0.56, "−0.3 to 0 eV": 1.04, "0 to 0.3 eV": 0.85, "0 to 1.5 eV": 0.73}, "shares_at_the_fermi_level_percent": {"Ba 5d": 56, "the rest": 44}, "states_at_the_fermi_level_per_eV_per_atom_of_its_element": {"Ba 5d": 1.88, "Zn 3d": 0.005}}, "ground_state": {"method": "r²SCAN", "program": "our DFT code", "energy_above_hull_meV_per_atom": 59, "magnetic_order": "ferromagnetic", "kind_of_order_is_decided_in_this_method": false}, "notes_on_the_results": {"notes": ["Within 1.5 eV of the Fermi level the density of states, per eV and atom and averaged over about 0.1 eV, is highest (1.13) at −0.05 eV. It stays above half of that from −0.58 to +0.28 eV. Within 1.5 eV of the Fermi level it is lowest (0.15) at −1.05 eV.", "The rest of the states lies in shells that aren't named, such as most elements' outer s, or in no orbital, as between the atoms. At the Fermi level it is so large that the named shells are a poor description. Most metals' empty p shells aren't projected on, so their neighbours' counts and shares take in part of that weight.", "The remaining notes are on the crystal's structure and ground state.", "The magnetic order is undecided, since the lowest states are too close to rank with confidence. DFT often gives a metal weak moments that the real one lacks, so this one's may not be real."]}, "run_times": {"this_property": ["Our DFT code, r²SCAN single point with density of states, 4 runs (6 atoms, 13×13×13 k-mesh for the density of states, spin-polarised): from 24 s (7×7×7 k-mesh) to 49 s (10×10×10 k-mesh) on 16 vCPUs (AMD EPYC), summing to 2.4 min.", "Of these, the runs added for the analysis of the shells (methods run: r²SCAN) used 18 vCPU-minutes.", "Of these, the runs added for the analysis of the Fermi level (methods run: r²SCAN) used 21 vCPU-minutes.", "A calculation may also rest on runs that weren't added for it."]}}